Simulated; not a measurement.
{"formula": "Tl4La3CeS8", "space_group": "R-3m", "property": "a calculation that gave no result", "of": {"calculation": "a fit to the energies of spin orders", "settings": {"transition": "Curie"}}, "method": {"name": "a fit to the energies of spin orders, for the crystal as relaxed in r²SCAN+rVV10", "program": "The DFT code for the ground state"}, "notes": ["The remaining notes are on the crystal's structure and ground state.", "r²SCAN leaves the 4f electron of trivalent Ce at the Fermi level, which can make an insulator a metal. A partly filled 4f shell has several states in r²SCAN, and a calculation can end in one that is up to 0.1 eV per atom above the lowest.", "r²SCAN+rVV10 can choose the wrong magnetic order, or give one to a crystal that really has none."], "caution": "The crystal's structure or ground state is in some doubt; see the notes after the results.", "structure": {"cell": {"a": 8.481, "c": 22.089}, "sites": [["Tl", "3a", 0, 0, 0], ["Tl", "9e", 0.5, 0, 0], ["La", "9d", 0.5, 0, 0.5], ["Ce", "3b", 0, 0, 0.5], ["S", "6c", 0, 0, 0.2362], ["S", "18h", 0.1653, 0.8347, 0.5692]], "relaxed_in": "r²SCAN+rVV10", "starting_structure": "a calculated one from the Alexandria database"}, "ground_state": {"method": "r²SCAN+rVV10", "program": "dft", "energy_above_hull_meV_per_atom": 7, "magnetic_order": "ferromagnetic", "kind_of_order_is_decided_in_this_method": false}, "notes_on_the_results": {"notes": ["The calculation in r²SCAN+rVV10 gave no ordering temperature. The couplings were to be fitted to the energies of collinear orders. 6 runs were made, in cells of up to 32 atoms, of which 4 are left out, for moments that changed their sizes or directions. The k-meshes have 25 points. That leaves too few to fix the couplings, so there are no values. Spins that turn over or change size with their order don't follow a Heisenberg model.", "The remaining notes are on the crystal's structure and ground state.", "The magnetic order is undecided, since the lowest states are too close to rank with confidence. The spins lie 8.5 Å or more apart and hardly couple, so they would be paramagnetic at all but the lowest temperatures.", "Beside the open 4f shell of trivalent Ce, the gap in r²SCAN+rVV10 usually opens at the 4f levels, and one of this size was typically a third of HSE06's in our tests."]}, "run_times": {"this_calculation": ["r²SCAN+rVV10 single point, 6 runs (32 atoms, spin-polarised): from 60 s to 7.5 min (both of those: 24 k-points) on 16 vCPUs, summing to 27 min."]}}